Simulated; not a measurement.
{"formula": "WCl3", "space_group": "P1", "property": "refractive index and optical absorption", "method": {"name": "r²SCAN+U+rVV10 by independent particles, moved to HSE06's gap, without excitons, local fields, phonons or spin–orbit coupling", "program": "dft", "known_error": "We have no test on magnets, and in our tests on 54 other crystals with direct gaps over 1.2 eV, it missed the refractive index measured below the gap by 3% on average."}, "notes": ["In a magnet one shift for all transitions is crude, and those within an ion's own shell, which colour many such crystals, are missing. If p, d or f levels of W form a band edge, spin–orbit coupling mixes them, which can brighten a weak or forbidden transition, though not one that parity forbids.", "Spin–orbit coupling, which is left out, may change the gap and this spectrum.", "The onsets share the error of HSE06's gap. In our one test on a magnet of a 4d or 5d metal HSE06's gap was about 2 eV wider than the measured one, and in 44 magnetic insulators of 3d metals it missed by 0.7 eV on average.", "Coordinates of k are in the reciprocal axes of the conventional cell.", "The remaining notes are on the crystal's structure and ground state.", "Another structure of this formula may hold other molecules, as an isomer does, and then isn't a form of the same compound.", "The magnetic orders were compared without spin–orbit coupling, which is strong on W, and can change which is lowest.", "r²SCAN+U+rVV10 can choose the wrong magnetic order, or give one to a crystal that really has none.", "With a U, an order of the d orbitals can distort a crystal far more than it really does."], "caution": "Some of these results are doubtful; see the notes after them.", "structure": {"cell": {"a": 8.559, "b": 9.115, "c": 9.139, "alpha": 110.78, "beta": 108.31, "gamma": 107.91}, "sites": [["W", "1a", 0, 0, 0], ["W", "1a", 0.0461, 0.7204, 0.5332], ["W", "1a", 0.1936, 0.7728, 0.9102], ["W", "1a", 0.2856, 0.0974, 0.8578], ["W", "1a", 0.7646, 0.6262, 0.6714], ["W", "1a", 0.8642, 0.9548, 0.6257], ["Cl", "1a", 0.0667, 0.5657, 0.2779], ["Cl", "1a", 0.1312, 0.2196, 0.7077], ["Cl", "1a", 0.1881, 0.9204, 0.1853], ["Cl", "1a", 0.2296, 0.6006, 0.6622], ["Cl", "1a", 0.2783, 0.2735, 0.1198], ["Cl", "1a", 0.3324, 0.9644, 0.6084], ["Cl", "1a", 0.3673, 0.668, 0.0606], ["Cl", "1a", 0.4924, 0.3725, 0.5699], ["Cl", "1a", 0.4927, 0.0208, 0.0249], ["Cl", "1a", 0.5586, 0.3517, 0.9633], ["Cl", "1a", 0.5611, 0.7057, 0.5048], ["Cl", "1a", 0.6929, 0.0627, 0.4768], ["Cl", "1a", 0.7134, 0.755, 0.9189], ["Cl", "1a", 0.7667, 0.4461, 0.4079], ["Cl", "1a", 0.8212, 0.123, 0.8693], ["Cl", "1a", 0.864, 0.8038, 0.3484], ["Cl", "1a", 0.9234, 0.5072, 0.8225], ["Cl", "1a", 0.9761, 0.1508, 0.2535]], "relaxed_in": "r²SCAN+U+rVV10 (U = 3 eV on W)", "starting_structure": "a calculated one from the Materials Project"}, "values": {"refractive_index_at_long_wavelengths": 2.53, "electronic_permittivity": 6.42, "refractive_index_at_589_nm": 3.12, "refractive_index_at_589_nm_by_polarisation": {"at 49° from c": 2.94, "at 24° from b": 3.03, "at 24° from a": 3.38}, "birefringence_at_long_wavelengths": 0.092, "birefringence_at_589_nm": 0.439, "abbe_number": null, "onset_of_direct_absorption_at_1_per_μm_eV": 1.08, "onset_above_band_gap_eV": 0.19, "onset_of_direct_absorption_at_10_per_μm_eV": 2.03, "direct_absorption_at_589_nm_per_μm": 15, "efficiency_of_an_ideal_solar_cell_0.5_μm_thick_by_direct_absorption_percent": 24.9}, "ground_state": {"method": "r²SCAN+U+rVV10", "program": "dft", "energy_above_hull_meV_per_atom": 253, "magnetic_order": "ferrimagnetic"}, "notes_on_the_results": {"notes": ["Those differ slightly, which adds to the error of any difference between the runs, and can by itself fail a check.", "Every transition is moved down by 0.18 eV, which makes the least direct gap 0.93 eV, as in HSE06. The band gap in HSE06 is 0.89 eV, and without a phonon or the flip of a spin nothing is absorbed between the two.", "The transition across r²SCAN+U+rVV10's least direct gap, at the zone-boundary point k = (0.5, 0, −0.5), is weak: its Kane energy 2|p|²/m is 0.01 eV, as a mean over polarisations. The first transition at that point whose mean Kane energy is 1 eV or more lies 2.81 eV higher.", "The polarisations' onsets lie close together: their spread, from where one reaches 1 per μm to where all do, is 0.05 eV.", "Up to 8 eV, the mean ε₂, smoothed by 0.1 eV, has 5 peaks, of which the lowest in energy and the most prominent are 2.0 at 1.3 eV, 5.3 at 2.3 eV, 4.9 at 5.4 eV and 4.8 at 7.3 eV.", "Light of 589 nm lies above the direct gap, so the index there is the real part of a complex one, which we haven't tested and which can change fast with the wavelength. The mean index doesn't rise from 656 nm to 486, where it is 2.84 and 2.23, so it has no Abbe number.", "Sunlight (AM1.5G) offers 52.1 mA/cm² above the band gap of 0.89 eV, of which a film 500 nm thick on a mirror, with no reflection at its front, absorbs 44.8. With only the radiative loss of a perfect absorber with that gap, a film's efficiency would be 24.9%.", "In HSE06's run a moment on W fell from 1.29 to 0.24 μB. In many like cases that we examined, a state that kept its moment lay lower in HSE06, so this gap may be a higher state's, and far off.", "The remaining notes are on the crystal's structure and ground state.", "The crystal's relaxation began in space group R-3 with 24 atoms in the primitive cell, and didn't keep that symmetry.", "The crystal lies 253 meV per atom above another structure of this formula, in space group R-3.", "Its opposed W moments are equal, as in an antiferromagnet, and it counts as ferrimagnetic only because no symmetry relates their sites.", "The gap in r²SCAN+U+rVV10 may be too narrow, but a U on Mo or W can also open a gap in a crystal that is really a metal.", "A U works against bonds between atoms of Mo or W, and favours moments in their place: in our tests with r²SCAN, it removed the pairs of MoO₂'s measured structure, and took the real La₂Mo₂O₇ from 9 to 67 meV per atom above the hull. Here such atoms have moments and lie near enough to bond, so those moments, the structure and any gap may be false, and the crystal may seem more stable than it is."]}, "run_times": {"this_property": ["HSE06 single point with band energies (24 atoms, 18 k-points, bands at 6 k-points, spin-polarised): 3.5 min on 32 vCPUs (Intel Xeon).", "PBEsol+U single point, 2 runs (24 atoms, 8 k-points, spin-polarised): 37 to 46 s each on 4 vCPUs (Intel Xeon).", "PBEsol+U search for the lowest filling of the orbitals (24 atoms, 8 k-points, spin-polarised, light settings): 4.8 min on 4 vCPUs (Intel Xeon).", "HSE06 single point with band energies (24 atoms, 18 k-points, bands at 6 k-points, spin-polarised): 17 min on 32 vCPUs (Intel Xeon).", "r²SCAN+U+rVV10 single point with independent-particle optics (24 atoms, 80 k-points, 238 bands, k·p interpolation between the k-points, spin-polarised): 6.1 min on 16 vCPUs (Intel Xeon).", "r²SCAN+U+rVV10 single point with independent-particle optics (24 atoms, 80 k-points, 1 k-point for the optics, 65 empty bands, spin-polarised): 13 min on 16 vCPUs (Intel Xeon).", "Together these used 16 vCPU-hours."]}}